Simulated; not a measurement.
{"formula": "NiPS3", "space_group": "R-3", "property": "lattice thermal conductivity", "of": {"temperature_K": 300}, "method": {"name": "the phonons' Boltzmann equation with three-phonon, four-phonon and isotope scattering but none by spins, and wave-like tunnelling between branches, on forces from r²SCAN+rVV10", "program": "The DFT code, phono3py 4.13 and FourPhonon 1.3, with our own scripts for the force constants", "known_error": "In our test of r²SCAN+rVV10 near 300 K on 14 crystals of layers or chains, and none of molecules, it was typically a factor of 1.4 from the measured value, and mostly too high. None of those was a metal or a magnet, or held hydrogen."}, "notes": ["The crystal is taken as perfectly ordered, and any mixing of its elements on one kind of site, as in a solid solution, would usually lower the conductivity, and greatly if their masses differ widely.", "The conductivity is a mean over directions, for the perfect lattice as it is at 0 K, whether or not that survives to this temperature.", "The force constants were fitted to the forces in 70 randomly displaced supercells, with Born charges found by perturbation theory with PBEsol+U, on the crystal as relaxed in that, with a U of 6.2 eV on Ni.", "Across weak bonds the value is the least sure: in three layered crystals, other random supercells moved it by 11 to 24%, and the ratio of the best direction to the worst by up to 37%.", "The strongest bonds set the cubic forces' share, which says little of a loosely held atom.", "The carriers' medians are weighted by the heat that each mode carries, and that of the free path needn't be the product of the other two. These medians follow whichever modes still carry the heat, so more scattering can raise them.", "The carriers' speed along a direction is only its part that way, and the figures that name no direction are of the mean.", "Branches are counted from the lowest at each wavevector.", "The phonons' mesh has 1,089 wavevectors, and a listed mode's share of the heat is that of all its equivalent wavevectors together. The modes nearest Γ also stand for the longer waves that the mesh misses, so their shares, and those of the lowest frequencies, depend on the mesh.", "Tunnelling between branches is in the conductivity, and is left out of the shares of the heat and of the medians.", "The grains' walls are taken to scatter every phonon. The values by axis within one grain include tunnelling.", "The heat capacity and the diffusivity too are the vibrations' alone.", "Wavevectors q are in the reciprocal axes of the conventional cell.", "The remaining notes are on the crystal's structure and ground state.", "Without a U, the gap in r²SCAN+rVV10 of a compound with moments on an open d shell can be several times too narrow.", "r²SCAN+rVV10 can choose the wrong magnetic order, or give one to a crystal that really has none."], "values": {"conductivity_W_per_m_K": 8.8, "conductivity_by_axis_W_per_m_K": {"a": 12, "b": 12, "c": 1.8}, "isotopically_pure_conductivity_W_per_m_K": 8.9, "conductivity_in_100_nm_grains_W_per_m_K": 5.4, "conductivity_by_axis_within_one_100_nm_grain_W_per_m_K": {"a": 7.6, "b": 7.6, "c": 0.88}, "frequency_below_which_heat_is_carried_in_100_nm_grains_cm-1": {"50%": 74, "90%": 135}, "percent_of_heat_by_the_lowest_three_branches_in_100_nm_grains": 81, "lattice_thermal_diffusivity_mm2_per_s": 4.6, "isochoric_heat_capacity_MJ_per_m3_K": 1.9, "heat_carriers": {"median_free_path_nm": 53, "median_speed_km_per_s": 3.6, "median_lifetime_ps": 13, "percent_of_heat_capacity_that_carries_half_the_heat": 1.4}, "heat_carriers_along_the_best_direction": {"median_speed_km_per_s": 3.2, "median_lifetime_ps": 11, "percent_of_heat_capacity_that_carries_half_the_heat": 0.82}, "heat_carriers_along_the_worst_direction": {"median_speed_km_per_s": 2.0, "median_lifetime_ps": 38, "percent_of_heat_capacity_that_carries_half_the_heat": 0.11}, "frequency_below_which_heat_is_carried_cm-1": {"50%": 65, "90%": 125}, "percent_of_heat_by_frequency_cm-1": {"0 to 40": 18, "40 to 60": 29, "60 to 80": 19, "80 to 100": 11, "100 to 120": 12, "120 to 140": 5, "140 to 160": 1, "over 160": 5}, "percent_of_heat_by_branch": {"1": 23, "2": 27, "3": 37, "4": 5, "5": 2, "6": 1, "7 to 30": 6}, "modes_that_carry_the_most_heat": [{"branch": 3, "at": "q = (1/11, 0, 0)", "equivalent_wavevectors": 6, "frequency_cm-1": 41, "speed_km_per_s": 6.7, "lifetime_ps": 39, "percent_of_heat": 4.6}, {"branch": 3, "at": "q = (1/11, 0, 1/3)", "equivalent_wavevectors": 6, "frequency_cm-1": 42, "speed_km_per_s": 6.5, "lifetime_ps": 32, "percent_of_heat": 3.1}, {"branch": 3, "at": "q = (0, 1/11, 1/3)", "equivalent_wavevectors": 6, "frequency_cm-1": 42, "speed_km_per_s": 6.5, "lifetime_ps": 31, "percent_of_heat": 3.1}, {"branch": 2, "at": "q = (1/11, 0, 0)", "equivalent_wavevectors": 6, "frequency_cm-1": 25, "speed_km_per_s": 4.2, "lifetime_ps": 46, "percent_of_heat": 2.1}, {"branch": 3, "at": "q = (1/11, 0, 2/3)", "equivalent_wavevectors": 6, "frequency_cm-1": 44, "speed_km_per_s": 5.7, "lifetime_ps": 27, "percent_of_heat": 1.6}, {"branch": 3, "at": "q = (0, 1/11, 2/3)", "equivalent_wavevectors": 6, "frequency_cm-1": 44, "speed_km_per_s": 5.7, "lifetime_ps": 26, "percent_of_heat": 1.6}, {"branch": 2, "at": "q = (0, 1/11, 1/3)", "equivalent_wavevectors": 6, "frequency_cm-1": 27, "speed_km_per_s": 4.0, "lifetime_ps": 41, "percent_of_heat": 1.5}, {"branch": 2, "at": "q = (1/11, 0, 1/3)", "equivalent_wavevectors": 6, "frequency_cm-1": 26, "speed_km_per_s": 4.0, "lifetime_ps": 38, "percent_of_heat": 1.4}], "heat_capacity_weighted_anharmonic_linewidth_percent_of_frequency": 1.1, "cubic_forces_at_classical_thermal_displacements_percent_of_harmonic": 16, "four_phonon_percent_of_heat_carrying_phonons_scattering": 5, "tunnelling_percent_of_conductivity": 2}, "structure": {"cell": {"a": 5.807, "c": 19.025}, "sites": [["Ni", "6c", 0, 0, 0.1666], ["P", "6c", 0, 0, 0.4431], ["S", "18f", 0.0001, 0.3424, 0.4198]], "relaxed_in": "r²SCAN+rVV10", "starting_structure": "a calculated one from the Open Quantum Materials Database"}, "ground_state": {"method": "r²SCAN+rVV10", "program": "dft", "energy_above_hull_meV_per_atom": 0, "magnetic_order": "antiferromagnetic"}, "notes_on_the_results": {"notes": ["The forces are those of the antiferromagnetic state that was calculated, at 0 K. Its spins then have less symmetry than the crystal, so the fit averages the force constants over their domains, and misses the harmonic forces by 1.3%. Heat that the spins carry is left out, and so is their scattering of phonons. That scattering would lower the lattice's part, above all where the spins are disordered. In our test at 300 K, MnF₂, MnO and MnTe, and NiO and Fe₂O₃ with a U, came out at 0.7 to 1.4 times their measured conductivities, but Cr₂O₃ at 3.4 times.", "The conductivity would be 6% higher without four-phonon scattering, and 5% lower in the relaxation-time approximation.", "Our own correction for the longest sound waves, which phono3py's mesh samples poorly, gives 9% of the conductivity.", "By the fitted force constants, the lowest optical mode at Γ is 118 cm⁻¹, with 80% of its kinetic energy on Ni and 20% on S; and the lowest mode of the waves that double the cell, at q = (0, 0, 3/2), is 26 cm⁻¹, moving the atoms mostly perpendicular to c, with 50% of its kinetic energy on S, 33% on Ni and 16% on P. Under 40 cm⁻¹ the fit can be off by tens of cm⁻¹, and can hide a weak instability. A mode can be low because its atoms are heavy, so these shares needn't show which atom is held most loosely.", "A separate calculation of its harmonic spectrum, by frozen waves, found no imaginary mode at its own wavevectors."]}, "run_times": {"this_property": ["Drawing of randomly displaced supercells: 2 s on 4 vCPUs (AMD EPYC).", "r²SCAN+rVV10 single point, 74 runs (spin-polarised): from 23 s (60 atoms, 6 k-points) to 2.7 min (100 atoms, 2×2×2 k-mesh) on 16 vCPUs (Intel Xeon), summing to 78 min.", "PBEsol+U single point (20 atoms, 30 k-points, spin-polarised): 21 s on 4 vCPUs (Intel Xeon).", "PBEsol+U relaxation, 2 runs (20 atoms, spin-polarised): 32 s (30 k-points, 8 steps) and 36 s (120 k-points, 2 steps) on 16 vCPUs (Intel Xeon).", "PBEsol+U single point with band energies, 3 runs (20 atoms, 120 k-points, spin-polarised): from 21 s (bands at 46 k-points) to 53 s (bands at 78 k-points) on 16 vCPUs (Intel Xeon), summing to 95 s.", "PBEsol+U DFPT permittivity and Born charges with their ground state (20 atoms, 40 k-points, further k-points of its own for the field's response, spin-polarised): 1.9 min on 16 vCPUs (Intel Xeon).", "phono3py and FourPhonon, phonon Boltzmann transport with three-phonon scattering and randomly sampled four-phonon processes, after a fit of force constants to given forces (10 atoms, 1,089 three-phonon q-points): 3.6 min on 16 vCPUs (AMD EPYC).", "Together these used 23 vCPU-hours."]}}